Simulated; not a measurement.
{"formula": "K2TiTe2S", "space_group": "C2/c", "property": "relaxed structure and formation energy", "method": {"name": "r²SCAN+rVV10", "program": "dft"}, "notes": ["A learned potential took the relaxation's first steps, and DFT finished it. No distortion of lower symmetry was looked for, except any that an order of spins or orbitals brings, so the crystal may be unstable against one.", "The values with spin–orbit coupling rest on a further run, with no atom moved. All the others leave it out.", "The hull is built from a list of measured and predicted phases of these elements, in the same method. Most of those were relaxed by a learned potential and then loosely by DFT, which in a few left the potential's cell as it was.", "In our tests the cohesive energies of 22 transition metals missed by 0.4 eV per atom on average, and a compound carries its elements' errors in proportion.", "The formation energy is relative to bcc K, ω-Ti (lower in r²SCAN+rVV10 than its usual form), trigonal Te and orthorhombic S₈.", "Our list of phases has no other structure of this formula, so none was compared.", "Without spin–orbit coupling, a narrow gap in r²SCAN+rVV10 of a compound of Sb, Te, Hg or Tl can be too wide as well as too narrow."], "structure": {"cell": {"a": 13.19, "b": 8.097, "c": 7.546, "beta": 100.89}, "sites": [["K", "8f", 0.1462, 0.1378, 0.1506], ["Ti", "4e", 0, 0.5957, 0.25], ["Te", "8f", 0.1393, 0.4437, 0.5058], ["S", "4e", 0, 0.8663, 0.25]], "relaxed_in": "r²SCAN+rVV10", "before_relaxation": {"source": "a calculated one from the Open Quantum Materials Database", "space_group": "C2/c", "cell": {"a": 13.456, "b": 8.29, "c": 7.529, "beta": 100.59}, "sites": [["K", "8f", 0.1447, 0.1394, 0.1554], ["Ti", "4e", 0, 0.5969, 0.25], ["Te", "8f", 0.1377, 0.4498, 0.5071], ["S", "4e", 0, 0.8632, 0.25]]}}, "values": {"formation_energy_eV_per_atom": -1.231, "energy_above_hull_meV_per_atom": 49, "cohesive_energy_eV_per_atom": 3.71, "band_gap_eV": 0.78, "gap_is_direct": false, "least_direct_gap_eV": 0.85, "density_g_per_cm3": 3.47, "volume_Å3_per_atom": 32.97, "magnetic_order": "none", "formation_energy_with_spin_orbit_eV_per_atom": -1.228, "band_gap_with_spin_orbit_eV": 0.76, "least_direct_gap_with_spin_orbit_eV": 0.83, "dimensions_of_bonding": 3, "is_polar": false, "nearest_neighbours_Å": {"Ti–S": 2.19, "Ti–Te": 2.7, "K–S": 3.11}, "neighbours": {"K": "2 S at 3.11 and 3.26 Å and 4 Te at 3.52 to 3.66 Å", "Ti": "1 S at 2.19 Å and 4 Te (2 at 2.70 and 2 at 2.86 Å) [TiSTe₄ trigonal bipyramid]", "Te": "2 Ti at 2.70 and 2.86 Å (95° apart) and 4 K at 3.52 to 3.66 Å", "S": "1 Ti at 2.19 Å and 4 K (2 at 3.11 and 2 at 3.26 Å)"}, "shortest_distances_of_other_pairs_Å": {"K–Ti": 3.91}, "lowest_mixture_of_other_formulas": [{"formula": "K4TiTe4", "space_group": "P4_2/nmc", "share_of_atoms": 0.589, "formation_energy_eV_per_atom": -1.169, "structure_is_by_analogy": true}, {"formula": "KTi5S8", "space_group": "C2/m", "share_of_atoms": 0.25, "formation_energy_eV_per_atom": -1.682, "structure_is_by_analogy": true}, {"formula": "K2Te3", "space_group": "Pnma", "share_of_atoms": 0.119, "formation_energy_eV_per_atom": -0.858, "structure_is_from": "the Materials Project"}, {"formula": "KTi2S4", "space_group": "Pmmn", "share_of_atoms": 0.042, "formation_energy_eV_per_atom": -1.655, "structure_is_by_analogy": true}], "energy_above_that_mixture_meV_per_atom": 49}, "notes_on_the_results": {"notes": ["Through its 4 Te and 1 S, Ti shares edges with 2 Ti. That count leaves out K.", "No moments survive from a start with parallel spins.", "The band gap is indirect, from Γ to the zone-boundary point k = (1, 0, 0). The least direct gap lies at Γ. Here k is in the reciprocal axes of the conventional cell."], "on_the_method": {"known_error": "On compounds with a large volume per atom in our tests, it missed measured formation enthalpies by 0.06 eV per atom and volumes by 1.7% on average. Its competing phases and elements may have used any of our builds. Put on one zero, their energies agreed within 0.13 meV per atom in nine of ten, but about one magnetic run in fifty ended in another state."}}, "run_times": {"relaxation_and_ground_state": ["The learned potential PET-MAD, first guess at the structure, which DFT may not use (12 atoms): 17 s on 4 vCPUs (AMD EPYC).", "r²SCAN+rVV10 single point, 2 runs (12 atoms): 11 s (30 k-points) and 23 s (24 k-points, spin-polarised) on 4 vCPUs (Intel Xeon).", "r²SCAN+rVV10 single point, 2 runs (12 atoms): 8 s (5×5×5 k-mesh) and 11 s (128 k-points) on 16 vCPUs (Intel Xeon).", "r²SCAN+rVV10 relaxation (12 atoms, 48 k-points, 6 steps): 9 s on 16 vCPUs (Intel Xeon).", "r²SCAN+rVV10 single point with band energies, 2 runs (12 atoms, 60 k-points): 10 s (bands at 10 k-points) and 19 s (bands at 117 k-points) on 16 vCPUs (Intel Xeon).", "r²SCAN+rVV10+SOC single point with band energies (12 atoms, 30 k-points, bands at 9 k-points): 14 s on 16 vCPUs (Intel Xeon).", "Together these used 22 vCPU-minutes."]}}